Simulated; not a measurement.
{"series": "Ions by the loss of NMe2 from MCl2(NMe2)2, in the gas", "what_changes": "the central atom, M", "about": "These values are gathered from the members' own records, and the series may have further members that aren't given here. A pair of members is compared in the methods that have both. The methods disagree on it if two put it in opposite orders, each by more than any stated margin, and it's otherwise too close to tell if one is within that margin. Signs are counted likewise. A percentage is null where the mean size is within the margin. Agreement between methods doesn't show that they're right.", "quantities": [{"quantity": "the threshold at 0 K of dissociative attachment, with the electron on what is lost, in eV", "methods_and_checks": ["A threshold is the least energy that an electron has to bring for the parts at rest, with no barrier or resonance calculated, and a negative one means that the step gives out energy. Single points in PySCF, in a triple-zeta basis with diffuse functions (quadruple zeta for CCSD(T)), on ωB97X-D3(BJ) structures, with a shared spin–orbit shift and, unless the value is vertical, zero-point energy. A member may never have been made. Each ion has the lowest form that any start reached. Other isomers weren't searched for, and may lie lower. Thresholds of attachment aren't checked against measurements."], "members": [{"member": "e⁻ + TiCl2(NMe2)2 → TiCl2(NMe2) + NMe2⁻", "ωB97M-V": 2.5, "PBE0-D3(BJ)": 2.64, "r²SCAN-D4": 2.79, "B2GP-PLYP-D3(BJ)": 2.96}, {"member": "e⁻ + ZrCl2(NMe2)2 → ZrCl2(NMe2) + NMe2⁻", "ωB97M-V": 3.31, "PBE0-D3(BJ)": 3.28, "r²SCAN-D4": 3.2, "B2GP-PLYP-D3(BJ)": 3.46}, {"member": "e⁻ + HfCl2(NMe2)2 → HfCl2(NMe2) + NMe2⁻", "ωB97M-V": 3.69, "PBE0-D3(BJ)": 3.61, "r²SCAN-D4": 3.53, "B2GP-PLYP-D3(BJ)": 3.79}, {"member": "e⁻ + SiCl2(NMe2)2 → SiCl2(NMe2) + NMe2⁻", "ωB97M-V": 3.77, "PBE0-D3(BJ)": 3.56, "r²SCAN-D4": 3.39, "B2GP-PLYP-D3(BJ)": 3.71, "CCSD(T)": 3.76}, {"member": "e⁻ + GeCl2(NMe2)2 → GeCl2(NMe2) + NMe2⁻", "ωB97M-V": 2.53, "PBE0-D3(BJ)": 2.41, "r²SCAN-D4": 2.21, "B2GP-PLYP-D3(BJ)": 2.6}, {"member": "e⁻ + SnCl2(NMe2)2 → SnCl2(NMe2) + NMe2⁻", "ωB97M-V": 1.67, "PBE0-D3(BJ)": 1.55, "r²SCAN-D4": 1.32, "B2GP-PLYP-D3(BJ)": 1.71}], "agreement": {"margin": 0.05, "all methods": {"on_each_member's_sign": {"agree": 6, "disagree": 0}, "on_each_pair's_order": {"agree": 13, "disagree": 1, "too_close_to_tell": 1}}, "PBE0-D3(BJ) against ωB97M-V": {"on_each_member's_sign": {"agree": 6, "disagree": 0}, "on_each_pair's_order": {"agree": 13, "disagree": 0, "too_close_to_tell": 2}, "mean_difference": -0.07, "mean_absolute_difference_as_percent_of_the_mean_size": 4.0, "mean_absolute_difference_in_changes_between_members_as_percent_of_their_mean_size": 13.9}, "r²SCAN-D4 against ωB97M-V": {"on_each_member's_sign": {"agree": 6, "disagree": 0}, "on_each_pair's_order": {"agree": 13, "disagree": 1, "too_close_to_tell": 1}, "mean_difference": -0.172, "mean_absolute_difference_as_percent_of_the_mean_size": 9.2, "mean_absolute_difference_in_changes_between_members_as_percent_of_their_mean_size": 28.5}, "B2GP-PLYP-D3(BJ) against ωB97M-V": {"on_each_member's_sign": {"agree": 6, "disagree": 0}, "on_each_pair's_order": {"agree": 13, "disagree": 1, "too_close_to_tell": 1}, "mean_difference": 0.127, "mean_absolute_difference_as_percent_of_the_mean_size": 5.0, "mean_absolute_difference_in_changes_between_members_as_percent_of_their_mean_size": 19.9}}}, {"quantity": "the threshold at 0 K of dissociative ionisation, in eV", "methods_and_checks": ["A threshold is the least energy that an electron has to bring for the parts at rest, with no barrier or resonance calculated, and a negative one means that the step gives out energy. Single points in PySCF, in a triple-zeta basis with diffuse functions (quadruple zeta for CCSD(T)), on ωB97X-D3(BJ) structures, with a shared spin–orbit shift and, unless the value is vertical, zero-point energy. A member may never have been made. Each ion has the lowest form that any start reached. Other isomers weren't searched for, and may lie lower. The check that follows covers only the members that are marked as within it. On 16 measured thresholds of dissociative ionisation (of halomethanes, three hydrides and three carbonyls), ωB97M-V is off by a mean of 0.25 eV (2.1%), which passes the limit of 3% that was set beforehand, as do its trends."], "members": [{"member": "e⁻ + TiCl2(NMe2)2 → TiCl2(NMe2)⁺ + NMe2 + 2 e⁻", "ωB97M-V": 10.75, "PBE0-D3(BJ)": 10.65, "r²SCAN-D4": 10.56, "B2GP-PLYP-D3(BJ)": 10.77}, {"member": "e⁻ + ZrCl2(NMe2)2 → ZrCl2(NMe2)⁺ + NMe2 + 2 e⁻", "ωB97M-V": 10.6, "PBE0-D3(BJ)": 10.46, "r²SCAN-D4": 10.37, "B2GP-PLYP-D3(BJ)": 10.67}, {"member": "e⁻ + HfCl2(NMe2)2 → HfCl2(NMe2)⁺ + NMe2 + 2 e⁻", "ωB97M-V": 10.96, "PBE0-D3(BJ)": 10.81, "r²SCAN-D4": 10.76, "B2GP-PLYP-D3(BJ)": 11.01}, {"member": "e⁻ + SiCl2(NMe2)2 → SiCl2(NMe2)⁺ + NMe2 + 2 e⁻", "ωB97M-V": 10.8, "PBE0-D3(BJ)": 10.69, "r²SCAN-D4": 10.54, "B2GP-PLYP-D3(BJ)": 10.76, "CCSD(T)": 10.87}, {"member": "e⁻ + GeCl2(NMe2)2 → GeCl2(NMe2)⁺ + NMe2 + 2 e⁻", "note": "In ωB97M-V the form found of GeCl2(NMe2)⁺ lies 0.46 eV above GeCl2 and NMe2⁺ (rearranged), so it's at best metastable, and a loose complex of those would be lower.", "ωB97M-V": 10.37, "PBE0-D3(BJ)": 10.23, "r²SCAN-D4": 10.11, "B2GP-PLYP-D3(BJ)": 10.36}, {"member": "e⁻ + SnCl2(NMe2)2 → SnCl2(NMe2)⁺ (rearranged) + NMe2 + 2 e⁻", "note": "SnCl2(NMe2)⁺ has 1 new Cl–N contact at a bonding distance (1.75 Å). So this value isn't comparable with an intact ion's. In ωB97M-V the form found of SnCl2(NMe2)⁺ lies 1.09 eV above SnCl2 and NMe2⁺ (rearranged), so it's at best metastable, and a loose complex of those would be lower.", "ωB97M-V": 10.01, "PBE0-D3(BJ)": 9.91, "r²SCAN-D4": 9.86, "B2GP-PLYP-D3(BJ)": 10.01}], "agreement": {"margin": 0.05, "all methods": {"on_each_member's_sign": {"agree": 6, "disagree": 0}, "on_each_pair's_order": {"agree": 14, "disagree": 0, "too_close_to_tell": 1}}, "PBE0-D3(BJ) against ωB97M-V": {"on_each_member's_sign": {"agree": 6, "disagree": 0}, "on_each_pair's_order": {"agree": 14, "disagree": 0, "too_close_to_tell": 1}, "mean_difference": -0.123, "mean_absolute_difference_as_percent_of_the_mean_size": 1.2, "mean_absolute_difference_in_changes_between_members_as_percent_of_their_mean_size": 6.5}, "r²SCAN-D4 against ωB97M-V": {"on_each_member's_sign": {"agree": 6, "disagree": 0}, "on_each_pair's_order": {"agree": 14, "disagree": 0, "too_close_to_tell": 1}, "mean_difference": -0.215, "mean_absolute_difference_as_percent_of_the_mean_size": 2.0, "mean_absolute_difference_in_changes_between_members_as_percent_of_their_mean_size": 12.8}, "B2GP-PLYP-D3(BJ) against ωB97M-V": {"on_each_member's_sign": {"agree": 6, "disagree": 0}, "on_each_pair's_order": {"agree": 14, "disagree": 0, "too_close_to_tell": 1}, "mean_difference": 0.015, "mean_absolute_difference_as_percent_of_the_mean_size": 0.3, "mean_absolute_difference_in_changes_between_members_as_percent_of_their_mean_size": 12.1}}}, {"quantity": "the threshold at 0 K of dissociative attachment, with the electron on what remains, in eV", "methods_and_checks": ["A threshold is the least energy that an electron has to bring for the parts at rest, with no barrier or resonance calculated, and a negative one means that the step gives out energy. Single points in PySCF, in a triple-zeta basis with diffuse functions (quadruple zeta for CCSD(T)), on ωB97X-D3(BJ) structures, with a shared spin–orbit shift and, unless the value is vertical, zero-point energy. A member may never have been made. Each ion has the lowest form that any start reached. Other isomers weren't searched for, and may lie lower. Thresholds of attachment aren't checked against measurements."], "members": [{"member": "e⁻ + TiCl2(NMe2)2 → TiCl2(NMe2)⁻ + NMe2", "ωB97M-V": 1.72, "PBE0-D3(BJ)": 1.88, "r²SCAN-D4": 2.21, "B2GP-PLYP-D3(BJ)": 2.37}, {"member": "e⁻ + ZrCl2(NMe2)2 → ZrCl2(NMe2)⁻ + NMe2", "ωB97M-V": 2.95, "PBE0-D3(BJ)": 3.02, "r²SCAN-D4": 2.98, "B2GP-PLYP-D3(BJ)": 3.13}, {"member": "e⁻ + HfCl2(NMe2)2 → HfCl2(NMe2)⁻ + NMe2", "ωB97M-V": 3.3, "PBE0-D3(BJ)": 3.29, "r²SCAN-D4": 3.29, "B2GP-PLYP-D3(BJ)": 3.41}, {"member": "e⁻ + SiCl2(NMe2)2 → SiCl2(NMe2)⁻ + NMe2", "ωB97M-V": 1.85, "PBE0-D3(BJ)": 1.82, "r²SCAN-D4": 1.73, "B2GP-PLYP-D3(BJ)": 1.97, "CCSD(T)": 1.98}, {"member": "e⁻ + GeCl2(NMe2)2 → GeCl2(NMe2)⁻ + NMe2", "ωB97M-V": -0.1, "PBE0-D3(BJ)": -0.09, "r²SCAN-D4": -0.24, "B2GP-PLYP-D3(BJ)": 0.07}, {"member": "e⁻ + SnCl2(NMe2)2 → SnCl2(NMe2)⁻ + NMe2", "ωB97M-V": -0.99, "PBE0-D3(BJ)": -1.02, "r²SCAN-D4": -1.17, "B2GP-PLYP-D3(BJ)": -0.95}], "agreement": {"margin": 0.05, "all methods": {"on_each_member's_sign": {"agree": 5, "disagree": 1}, "on_each_pair's_order": {"agree": 14, "disagree": 1}}, "PBE0-D3(BJ) against ωB97M-V": {"on_each_member's_sign": {"agree": 6, "disagree": 0}, "on_each_pair's_order": {"agree": 14, "disagree": 1}, "mean_difference": 0.0283, "mean_absolute_difference_as_percent_of_the_mean_size": 2.8, "mean_absolute_difference_in_changes_between_members_as_percent_of_their_mean_size": 4.1}, "r²SCAN-D4 against ωB97M-V": {"on_each_member's_sign": {"agree": 6, "disagree": 0}, "on_each_pair's_order": {"agree": 14, "disagree": 1}, "mean_difference": 0.0117, "mean_absolute_difference_as_percent_of_the_mean_size": 8.9, "mean_absolute_difference_in_changes_between_members_as_percent_of_their_mean_size": 12.9}, "B2GP-PLYP-D3(BJ) against ωB97M-V": {"on_each_member's_sign": {"agree": 5, "disagree": 1}, "on_each_pair's_order": {"agree": 14, "disagree": 1}, "mean_difference": 0.212, "mean_absolute_difference_as_percent_of_the_mean_size": 11.6, "mean_absolute_difference_in_changes_between_members_as_percent_of_their_mean_size": 10.8}}}]}